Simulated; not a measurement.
{"formula": "Na2NiFeF7", "space_group": "Imma", "property": "refractive index and optical absorption", "method": {"name": "r²SCAN+U by independent particles, moved to HSE06's gap, without excitons, local fields, phonons or spin–orbit coupling", "program": "dft", "known_error": "We have no test on magnets, and in our tests on 54 other crystals with direct gaps over 1.2 eV, it missed the refractive index measured below the gap by 3% on average."}, "notes": ["In a magnet one shift for all transitions is crude, and those within an ion's own shell, which colour many such crystals, are missing.", "The onsets share the error of HSE06's gap. In our tests on 44 magnetic insulators of 3d metals, HSE06 missed the measured gap, mostly an edge of absorption, by 0.7 eV on average, and was usually too wide.", "The remaining notes are on the crystal's structure and ground state.", "In our tests on five chlorides and bromides, the gap in r²SCAN with a U was up to 1.5 eV too narrow. We have tested no fluoride, whose gap may be several eV too narrow.", "r²SCAN+U can choose the wrong magnetic order, or give one to a crystal that really has none."], "caution": "Some of these results are doubtful; see the notes after them.", "values": {"refractive_index_at_long_wavelengths": 1.48, "electronic_permittivity": 2.19, "refractive_index_at_589_nm": 1.5, "refractive_index_at_589_nm_by_polarisation": {"along a": 1.5, "along b": 1.5, "along c": 1.48}, "birefringence_at_long_wavelengths": 0.018, "birefringence_at_589_nm": 0.021, "abbe_number": 38, "onset_of_direct_absorption_at_1_per_μm_eV": 4.43, "onset_above_band_gap_eV": 0.71, "onset_of_direct_absorption_at_10_per_μm_eV": 5.29, "direct_absorption_at_589_nm_per_μm": 0, "efficiency_of_an_ideal_solar_cell_0.5_μm_thick_by_direct_absorption_percent": 0.1}, "structure": {"cell": {"a": 7.198, "b": 10.289, "c": 7.44}, "sites": [["Na", "4a", 0, 0, 0], ["Na", "4c", 0.25, 0.25, 0.25], ["Ni", "4d", 0.25, 0.25, 0.75], ["Fe", "4b", 0, 0, 0.5], ["F", "4e", 0, 0.25, 0.8537], ["F", "8h", 0, 0.0918, 0.2688], ["F", "16j", 0.1998, 0.1161, 0.5638]], "relaxed_in": "r²SCAN+U (U = 2.4 eV on Ni and 2.5 eV on Fe)", "starting_structure": "a calculated one from the Materials Project"}, "ground_state": {"method": "r²SCAN+U", "program": "dft", "energy_above_hull_meV_per_atom": 2, "magnetic_order": "ferrimagnetic"}, "notes_on_the_results": {"notes": ["Every transition is moved up by 1.15 eV, which makes the least direct gap 3.78 eV, as in HSE06. The band gap in HSE06 is 3.71 eV, and without a phonon or the flip of a spin nothing is absorbed between the two.", "The transition across r²SCAN+U's least direct gap, at Γ, is forbidden or nearly so: its Kane energy 2|p|²/m is under 0.01 eV. No transition at that point up to 3.0 eV higher has a mean Kane energy of 1 eV.", "Direct absorption that is under 1 per μm, but can still matter in a thick piece, begins at the least direct gap of 3.78 eV.", "Some polarisation reaches 1 per μm at 3.81 eV, but from 4.00 to 4.28 eV none does, and only at 4.57 eV do they all. By axis, it is first reached at 3.81 eV along a, 3.94 eV along b and 4.43 eV along c. In between, the strongest absorption falls back to 0.82 per μm, at 4.07 eV.", "Up to 11 eV, the mean ε₂, smoothed, has peaks of 0.48 at 5.3 eV, 1.1 at 6.6 eV, 1.1 at 7.6 eV and 1.2 at 9.6 eV.", "A weaker band lies below the main absorption, and the onset at 1 per μm may be either's."]}, "run_times": {"this_property": ["HSE06 single point with band energies (22 atoms, 3×3×3 k-mesh, bands at 5 k-points, spin-polarised): 60 s on 16 vCPUs (AMD EPYC).", "r²SCAN+U single point with independent-particle optics, 2 runs (22 atoms, 144 k-points, spin-polarised): 38 s (1 k-point for the optics, 54 empty bands) and 8.9 min (82 empty bands) on 16 vCPUs (AMD EPYC).", "Together these used 2.8 vCPU-hours."]}}